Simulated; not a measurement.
{"formula": "YRhF6", "space_group": "R-3", "property": "band gap under pressure", "method": {"name": "r²SCAN, from cells of slightly less and more volume with the shape and atoms relaxed, at 0 K", "program": "dft", "known_error": "In our tests of r²SCAN on nine mostly stiff crystals without moments, the gap's dE/d ln V was on average 1.0 eV from the measured one and its dE/dP 7 meV per GPa, though a soft crystal's error per GPa can be many times that."}, "notes": ["The remaining notes are on the crystal's structure and ground state.", "In our tests on compounds of Rh, Ir, Pd, Pt or Au with oxygen or a halogen, the gap in r²SCAN was typically 30 to 50% narrower than HSE06's, which may itself be too wide."], "caution": "Some of these results are doubtful; see the notes after them.", "values": {"gap_slope_with_pressure_meV_per_GPa": 21.1, "gap_slope_with_log_volume_eV": -0.29, "least_direct_gap_slope_with_log_volume_eV": -0.84, "hydrostatic_bulk_modulus_GPa": 13.7}, "structure": {"cell": {"a": 5.273, "c": 14.603}, "sites": [["Y", "3a", 0, 0, 0], ["Rh", "3b", 0, 0, 0.5], ["F", "18f", 0.0213, 0.374, 0.2464]], "relaxed_in": "r²SCAN", "starting_structure": "a calculated one from the Alexandria database"}, "ground_state": {"method": "r²SCAN", "program": "dft", "energy_above_hull_meV_per_atom": 67, "band_gap_eV": 2.58, "magnetic_order": "none"}, "notes_on_the_results": {"notes": ["With 2% less and more volume (steps of 0.02 in ln V), and the shape and atoms relaxed, the pressure changes by +0.31 and −0.24 GPa, which is a bulk modulus of 13.7 GPa. Each 1% of volume changes a by 0.57% and c by −0.14%.", "The r²SCAN gap changes by +6 meV when squeezed and by −6 meV when stretched, so dE/d ln V is −0.29 eV and dE/dP is 21.1 meV per GPa.", "The least direct gap changes by +17 meV when squeezed and by −17 meV when stretched, so its dE/d ln V is −0.84 eV and its dE/dP is 61.3 meV per GPa.", "A slope of under 1 eV in the volume is within the method's error, so even its sign is unsure."]}, "run_times": {"this_property": ["r²SCAN relaxation in a fixed cell, 5 runs (8 atoms, 7×7×7 k-mesh): from 5 s (1 step) to 9 s (4 steps) on 16 vCPUs (AMD EPYC), summing to 37 s.", "r²SCAN single point with band energies, 3 runs (8 atoms, 98 k-points, bands at 52 k-points): 7 s each on 4 vCPUs (AMD EPYC), summing to 21 s.", "Together these used 11 vCPU-minutes."]}}